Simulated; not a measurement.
{"material": "amorphous Sn₄₃In₂₅Ge₂₁Ga₁₁ oxide", "family": "amorphous oxide semiconductors", "design": {"base": "Sn", "second": "Ge", "second_percent": 21, "third": "Ga", "third_percent": 11, "fourth": "In", "fourth_percent": 25}, "nominal_atomic_percent": {"Ga": 3.9, "Ge": 7.45, "In": 8.87, "O": 64.54, "Sn": 15.25}, "method": "One cell of this glass, which learned potentials quenched from the melt and DFT then relaxed. One cell's values scatter about the glass's. Springs kept the hot anions from pairing. So fast a quench leaves more disorder than a real glass has, and the composition may really crystallise or unmix. VASP then calculated the cells in r²SCAN+rVV10 at one k-point, without spin. A cell counts as relaxed if no force is over 0.15 eV/Å. A learned potential proposes how the ions follow a strain or a field, and directions in which it slides are pinned. That can leave one cell's modulus a fifth too high. The moduli are Voigt's averages, an upper bound. Neighbours are counted within 1.32 times the cation's usual distance to its three nearest anions, and their means are over the cations. The mean bond length averages each kind of bond's median. The formation energy is from the elements' crystals and molecules, whose runs had their own cutoff and k-meshes, with no correction. The electrons' responses are plain r²SCAN's. ε∞ is from our DFT code, by perturbation theory on a 3×3×3 mesh, with the cells as VASP had relaxed them. The ions' part of κ is VASP's, with Born charges from a finite field at one k-point. The spectrum is VASP's, of independent electrons on a 3×3×3 mesh, with the empty bands raised by HSE06's shift. Tauc's line is fitted where α is 30,000 to 200,000 per cm, and no gap is given where it ends well below the cells' lowest transitions. The index is at 633 nm, from our DFT code's ε∞, with that spectrum's dispersion.", "check_against_measurements": {"summary": "Against measurements on dense films and bulk glasses of oxides and oxynitrides, this method's mean error, and its root-mean-square error in a change, were: density 1% low and 5% (45 cases); Young's modulus 18% low and 21% (29 cases); index 1% high and 3% (34 cases); dielectric constant κ 3% low and 37% (76 cases); Tauc gap 13% low and 23% (31 cases, and 1 with no value). Over amorphous materials of all sorts, they were 1% high and 2% for 50 bond lengths, and 1% high and 13% for 53 coordination numbers. No formation energy or thermal conductivity was compared. Those cases had ε∞ from VASP's finite field at one k-point, so the index and κ with our DFT code's ε∞ haven't been compared with measurements.", "properties": {"density": {"bar": "met", "least_change_taken_as_resolved": "12%"}, "Young's modulus": {"bar": "missed, with an error in a change of 21% (23% among films), against a bar of 11% and 64% for predicting no change", "least_change_taken_as_resolved": "26%"}, "refractive index": {"bar": "missed, with an error in a change of 4.1% among films, against a bar of 3.5% and 19% for predicting no change", "least_change_taken_as_resolved": "7%"}, "dielectric constant κ": {"bar": "missed, with an error in a change of 37% (45% among films), against a bar of 15% and 90% for predicting no change", "least_change_taken_as_resolved": "57%"}, "mean bond length": {"bar": "missed, with an error in a change of 2.7% among films, against a bar of 2% and 22% for predicting no change", "least_change_taken_as_resolved": "4%"}, "mean coordination number": {"bar": "missed, with an error in a change of 13% (15% among films), against a bar of 10% and 69% for predicting no change", "least_change_taken_as_resolved": "17%"}}}, "atoms_in_the_cell": {"Ga": 5, "Ge": 7, "In": 9, "O": 65, "Sn": 15}, "density_g_per_cm3": 6.31, "youngs_modulus_gpa": 136.055, "mean_coordination": 5.583, "mean_bond_length_angstrom": 2.039, "formation_energy_ev_per_atom": -1.792, "static_dielectric_constant": 13.842, "refractive_index": 2.088, "bulk_modulus_gpa": 127.416, "shear_modulus_gpa": 51.457, "electronic_dielectric_constant": 4.166, "hse06_gap_between_levels_at_gamma_ev": 2.531, "failures": [], "structure_from_the_learned_potential": {"cubic_cell_side_angstrom": 10.767, "positions_angstrom": {"Ga": [[4.256, 5.185, 2.266], [9.343, 8.435, 2.275], [0.771, 6.581, 5.792], [6.714, 5.139, 6.129], [4.407, 9.845, 9.172]], "Ge": [[6.108, 8.259, 7.169], [1.265, 10.48, 7.9], [8.639, 7.563, 5.29], [5.421, 10.246, 4.545], [6.291, 7.409, 3.036], [7.423, 0.264, 1.523], [6.408, 4.748, 9.361]], "In": [[9.314, 3.966, 4.506], [7.077, 3.392, 1.691], [1.848, 10.156, 0.351], [3.876, 2.011, 8.779], [1.815, 4.174, 10.311], [4.476, 9.374, 1.798], [10.144, 1.418, 10.476], [0.914, 9.273, 3.991], [4.057, 6.754, 9.795]], "O": [[5.68, 2.521, 3.061], [7.366, 3.499, 5.396], [2.425, 10.216, 6.442], [8.222, 9.462, 1.064], [5.103, 8.562, 3.776], [7.785, 4.235, 10.582], [0.429, 10.659, 9.496], [9.151, 2.553, 8.693], [4.202, 2.004, 6.59], [2.588, 6.229, 6.654], [9.785, 9.971, 3.296], [8.636, 1.509, 1.891], [3.169, 3.554, 2.507], [9.264, 8.166, 9.274], [8.846, 6.922, 1.115], [1.078, 1.426, 7.116], [7.82, 8.624, 6.49], [8.621, 4.46, 2.518], [0.991, 8.145, 0.14], [6.594, 0.604, 5.144], [3.674, 0.401, 1.146], [7.93, 0.7, 7.371], [10.039, 3.591, 6.51], [0.118, 3.095, 3.102], [10.272, 8.013, 5.407], [2.446, 3.496, 8.276], [1.237, 0.576, 4.193], [5.8, 5.778, 3.21], [8.462, 0.215, 9.893], [0.474, 0.655, 1.319], [3.943, 8.824, 10.588], [3.131, 2.626, 10.641], [9.378, 1.721, 4.781], [3.575, 6.376, 0.994], [0.145, 7.645, 2.792], [7.53, 5.031, 7.927], [0.878, 5.279, 1.402], [6.17, 10.497, 2.626], [4.731, 5.142, 8.576], [4.398, 8.196, 8.149], [4.012, 0.518, 4.271], [5.036, 4.312, 5.7], [10.625, 6.215, 7.433], [6.479, 1.446, 0.509], [6.793, 8.893, 8.78], [1.502, 8.577, 8.017], [10.7, 3.347, 0.043], [5.427, 0.523, 8.894], [2.837, 0.075, 8.966], [8.33, 5.87, 5.425], [5.045, 9.358, 6.167], [0.255, 5.322, 4.577], [2.063, 6.059, 9.475], [2.431, 8.983, 2.254], [10.272, 10.304, 7.079], [2.374, 3.381, 5.267], [6.124, 7.952, 1.37], [10.032, 5.619, 9.762], [6.291, 6.459, 9.974], [2.751, 5.949, 3.304], [5.221, 4.06, 0.97], [7.913, 7.916, 3.65], [1.994, 7.91, 5.019], [5.949, 3.039, 8.938], [5.841, 6.77, 6.359]], "Sn": [[9.498, 4.58, 8.12], [7.606, 7.833, 10.59], [7.185, 1.535, 9.123], [10.364, 1.149, 3.09], [1.631, 4.287, 3.562], [9.754, 1.582, 6.731], [0.444, 7.245, 9.167], [5.71, 2.399, 5.095], [3.094, 8.279, 6.581], [1.79, 7.082, 1.769], [2.538, 1.318, 5.545], [3.432, 4.447, 6.87], [4.283, 2.239, 1.49], [8.689, 9.733, 8.169], [9.667, 4.963, 0.88]]}}, "structure_relaxed_by_dft": {"cubic_cell_side_angstrom": 10.743, "positions_angstrom": {"Ga": [[4.25, 5.168, 2.276], [9.321, 8.412, 2.266], [0.778, 6.565, 5.78], [6.691, 5.127, 6.109], [4.397, 9.822, 9.15]], "Ge": [[6.09, 8.242, 7.156], [1.264, 10.449, 7.879], [8.63, 7.555, 5.282], [5.434, 10.226, 4.523], [6.281, 7.375, 3.047], [7.402, 0.265, 1.518], [6.39, 4.738, 9.336]], "In": [[9.285, 3.961, 4.497], [7.064, 3.389, 1.693], [1.845, 10.13, 0.354], [3.869, 2.012, 8.757], [1.802, 4.162, 10.284], [4.46, 9.335, 1.797], [10.121, 1.409, 10.453], [0.908, 9.255, 3.988], [4.045, 6.734, 9.773]], "O": [[5.684, 2.513, 3.053], [7.358, 3.472, 5.412], [2.428, 10.19, 6.415], [8.196, 9.441, 1.05], [5.085, 8.529, 3.777], [7.761, 4.222, 10.561], [0.419, 10.623, 9.478], [9.128, 2.556, 8.678], [4.198, 1.999, 6.579], [2.577, 6.218, 6.646], [9.754, 9.954, 3.282], [8.614, 1.514, 1.885], [3.173, 3.521, 2.53], [9.235, 8.139, 9.242], [8.824, 6.902, 1.11], [1.072, 1.421, 7.091], [7.799, 8.607, 6.48], [8.594, 4.468, 2.523], [0.975, 8.127, 0.148], [6.614, 0.605, 5.129], [3.669, 0.39, 1.146], [7.909, 0.71, 7.351], [10.031, 3.588, 6.494], [0.103, 3.094, 3.083], [10.265, 8.018, 5.414], [2.416, 3.485, 8.25], [1.241, 0.582, 4.177], [5.806, 5.734, 3.223], [8.44, 0.214, 9.872], [0.483, 0.661, 1.319], [3.926, 8.8, 10.569], [3.125, 2.623, 10.616], [9.358, 1.71, 4.769], [3.573, 6.366, 1.0], [0.143, 7.614, 2.801], [7.515, 5.03, 7.903], [0.879, 5.261, 1.413], [6.155, 10.461, 2.63], [4.712, 5.125, 8.54], [4.386, 8.171, 8.125], [4.031, 0.556, 4.263], [5.013, 4.307, 5.665], [10.59, 6.208, 7.416], [6.452, 1.442, 0.504], [6.769, 8.882, 8.772], [1.505, 8.552, 7.987], [10.668, 3.336, 0.043], [5.424, 0.52, 8.86], [2.826, 0.083, 8.942], [8.31, 5.859, 5.403], [5.043, 9.353, 6.15], [0.246, 5.313, 4.562], [2.053, 6.048, 9.465], [2.42, 8.97, 2.262], [10.249, 10.279, 7.063], [2.356, 3.374, 5.255], [6.111, 7.917, 1.374], [10.005, 5.611, 9.747], [6.276, 6.45, 9.938], [2.75, 5.933, 3.314], [5.208, 4.054, 0.962], [7.896, 7.916, 3.65], [2.012, 7.885, 4.981], [5.935, 3.034, 8.894], [5.81, 6.76, 6.323]], "Sn": [[9.481, 4.575, 8.102], [7.586, 7.816, 10.565], [7.167, 1.535, 9.1], [10.341, 1.15, 3.083], [1.62, 4.275, 3.547], [9.736, 1.582, 6.712], [0.439, 7.234, 9.145], [5.697, 2.387, 5.08], [3.098, 8.259, 6.548], [1.789, 7.068, 1.774], [2.533, 1.317, 5.531], [3.417, 4.438, 6.85], [4.276, 2.229, 1.485], [8.665, 9.714, 8.147], [9.645, 4.95, 0.885]]}}, "run_times": ["r²SCAN response to a field in our DFT code, 4 runs (96 to 101 atoms): 27 to 37 s each on one H100."]}